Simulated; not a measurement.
{"formula": "TlCaNdCl6", "space_group": "P-31c", "property": "band gap", "method": {"name": "HSE06, without phonons or spin–orbit coupling, but for the values that name the coupling", "program": "our DFT code", "known_error": "In our tests on ten halides of Tl or Pb, HSE06 without spin–orbit coupling missed the measured gap by 0.3 eV on average, either way."}, "notes": ["Real 4f levels can lie within the gap, and absorb light below it.", "In our tests on five halides of Tl or Pb, HSE06's gap with the coupling was 0.4 to 1.0 eV narrower than the measured one.", "The remaining notes are on the crystal's structure and ground state.", "Nd is calculated as trivalent, with its 4f electrons held in the core, so their moment and levels are left out. Its PAW file is pslibrary's, regenerated with an added f projector that was set by agreement with VASP.", "The ground state's values with spin–orbit coupling are our DFT code's without it, plus the changes that VASP finds in r²SCAN, since our DFT code can't add it with our PAW files that hold 4f electrons in the core."], "caution": "The crystal's structure or ground state is in some doubt; see the notes after the results.", "values": {"band_gap_eV": 5.16, "gap_type": "indirect", "valence_top_at": "Γ", "conduction_bottom_at": "M", "least_direct_gap_eV": 5.35, "least_direct_gap_at": "Γ", "band_gap_with_spin_orbit_eV": 5.01, "least_direct_gap_with_spin_orbit_eV": 5.09}, "structure": {"cell": {"a": 7.187, "c": 12.908}, "sites": [["Tl", "2b", 0, 0, 0], ["Ca", "2c", "1/3", "2/3", 0.25], ["Nd", "2d", "2/3", "1/3", 0.25], ["Cl", "12i", -0.0017, 0.3725, 0.6312]], "relaxed_in": "r²SCAN+rVV10", "starting_structure": "a calculated one from the Alexandria database"}, "ground_state": {"method": "r²SCAN+rVV10", "program": "our DFT code", "energy_above_hull_meV_per_atom": 72, "band_gap_eV": 4.49, "band_gap_with_spin_orbit_eV": 4.34, "magnetic_order_without_4f_moments": "none"}, "notes_on_the_results": {"notes": ["The gap with spin–orbit coupling is HSE06's, less the 0.15 eV that the coupling takes from the gap in VASP's r²SCAN on this structure. That is only an estimate, and may be too wide, since VASP's band edges weren't searched for. The least direct gap with it is estimated in the same way. The coupling can't be added in our DFT code, since our PAW files with 4f electrons in the core are only scalar-relativistic.", "The remaining notes are on the crystal's structure and ground state.", "The ground state's band edges weren't searched for again with spin–orbit coupling, so its gap with that may be too wide."]}, "run_times": {"this_property": ["Our DFT code, HSE06 single point with band energies (18 atoms, 12 k-points, bands at 5 k-points): 3.6 min on 16 vCPUs (Intel Xeon)."]}}